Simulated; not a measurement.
{"formula": "N3H", "space_group": "Cc", "property": "electric field gradients and quadrupole couplings", "method": {"name": "r²SCAN+rVV10", "program": "dft", "known_error": "In our tests on 74 crystals, 83 quadrupole couplings of various elements lay typically 10% from the measured ones, and within 25% four times in five, though small ones can be far off."}, "notes": ["The gradients are for atoms at rest. Vzz is the tensor's principal value of largest size. A coupling is the size of eQVzz/h, for the isotope's tabulated quadrupole moment Q (Stone, IAEA, INDC(NDS)-0833, 2021). A site's number counts its element's sites in the structure's order.", "Our tests had no ²H, and no ¹⁴N in a molecule. Where water or a CH₃, NH₃ or NH₄ group turns, a measured coupling is an average, and can be far smaller.", "The remaining notes are on the crystal's structure and ground state.", "In a crystal of molecules, the gap in r²SCAN+rVV10 was typically 35 to 45% narrower than by G₀W₀ in our tests."], "structure": {"cell": {"a": 11.387, "b": 11.367, "c": 6.536, "beta": 120.19}, "sites": [["N", "4a", 0, 0.0134, 0], ["N", "4a", 0.0303, 0.0883, 0.4854], ["N", "4a", 0.0704, 0.1774, 0.4729], ["N", "4a", 0.071, 0.4669, 0.5034], ["N", "4a", 0.0842, 0.252, 0.9726], ["N", "4a", 0.1594, 0.425, 0.4977], ["N", "4a", 0.1907, 0.2859, 0.9901], ["N", "4a", 0.2593, 0.3918, 0.4904], ["N", "4a", 0.2779, 0.0369, 0.9845], ["N", "4a", 0.2843, 0.3287, 1.0048], ["N", "4a", 0.3198, 0.0537, 0.4876], ["N", "4a", 0.3537, 0.156, 0.492], ["H", "4a", 0.0785, 0.1613, 0.9812], ["H", "4a", 0.2689, 0.3009, 0.4965], ["H", "4a", 0.4421, 0.165, 0.4843], ["H", "4a", 0.4072, 0.4799, 0.4922]], "relaxed_in": "r²SCAN+rVV10", "starting_structure": "a measured one from the Crystallography Open Database"}, "values": {"sites": {"N1": {"Vzz_1e21_V_per_m2": 9.58, "asymmetry": 0.38, "Vzz_axis": "towards a neighbouring N", "isotope": "14N", "quadrupole_coupling_size_MHz": 4.74, "highest_NQR_line_MHz": 4.0}, "N2": {"Vzz_1e21_V_per_m2": -1.42, "asymmetry": 0.77, "Vzz_axis": "at 25° to its shortest bond (to N)", "isotope": "14N", "quadrupole_coupling_size_MHz": 0.704, "highest_NQR_line_MHz": 0.663}, "N3": {"Vzz_1e21_V_per_m2": 4.65, "asymmetry": 0.35, "Vzz_axis": "at 86° to its shortest bond (to N)", "isotope": "14N", "quadrupole_coupling_size_MHz": 2.3, "highest_NQR_line_MHz": 1.93}, "N4": {"Vzz_1e21_V_per_m2": 4.58, "asymmetry": 0.4, "Vzz_axis": "at 86° to its shortest bond (to N)", "isotope": "14N", "quadrupole_coupling_size_MHz": 2.26, "highest_NQR_line_MHz": 1.92}, "N5": {"Vzz_1e21_V_per_m2": 9.5, "asymmetry": 0.38, "Vzz_axis": "towards a neighbouring N", "isotope": "14N", "quadrupole_coupling_size_MHz": 4.7, "highest_NQR_line_MHz": 3.97}, "N6": {"Vzz_1e21_V_per_m2": -1.46, "asymmetry": 0.68, "Vzz_axis": "at 25° to its shortest bond (to N)", "isotope": "14N", "quadrupole_coupling_size_MHz": 0.72, "highest_NQR_line_MHz": 0.663}, "N7": {"Vzz_1e21_V_per_m2": -1.44, "asymmetry": 0.77, "Vzz_axis": "at 25° to its shortest bond (to N)", "isotope": "14N", "quadrupole_coupling_size_MHz": 0.711, "highest_NQR_line_MHz": 0.671}, "N8": {"Vzz_1e21_V_per_m2": 9.53, "asymmetry": 0.36, "Vzz_axis": "towards a neighbouring N", "isotope": "14N", "quadrupole_coupling_size_MHz": 4.71, "highest_NQR_line_MHz": 3.95}, "N9": {"Vzz_1e21_V_per_m2": 4.54, "asymmetry": 0.44, "Vzz_axis": "at 87° to its shortest bond (to N)", "isotope": "14N", "quadrupole_coupling_size_MHz": 2.24, "highest_NQR_line_MHz": 1.93}, "N10": {"Vzz_1e21_V_per_m2": 4.58, "asymmetry": 0.4, "Vzz_axis": "at 86° to its shortest bond (to N)", "isotope": "14N", "quadrupole_coupling_size_MHz": 2.27, "highest_NQR_line_MHz": 1.93}, "N11": {"Vzz_1e21_V_per_m2": -1.46, "asymmetry": 0.73, "Vzz_axis": "at 25° to its shortest bond (to N)", "isotope": "14N", "quadrupole_coupling_size_MHz": 0.72, "highest_NQR_line_MHz": 0.672}, "N12": {"Vzz_1e21_V_per_m2": 9.47, "asymmetry": 0.37, "Vzz_axis": "towards a neighbouring N", "isotope": "14N", "quadrupole_coupling_size_MHz": 4.68, "highest_NQR_line_MHz": 3.94}, "H1": {"Vzz_1e21_V_per_m2": 2.93, "asymmetry": 0.14, "isotope": "2H", "quadrupole_coupling_size_MHz": 0.202, "highest_NQR_line_MHz": 0.159}, "H2": {"Vzz_1e21_V_per_m2": 2.87, "asymmetry": 0.14, "isotope": "2H", "quadrupole_coupling_size_MHz": 0.199, "highest_NQR_line_MHz": 0.156}, "H3": {"Vzz_1e21_V_per_m2": 2.86, "asymmetry": 0.14, "isotope": "2H", "quadrupole_coupling_size_MHz": 0.198, "highest_NQR_line_MHz": 0.155}, "H4": {"Vzz_1e21_V_per_m2": 2.95, "asymmetry": 0.13, "isotope": "2H", "quadrupole_coupling_size_MHz": 0.204, "highest_NQR_line_MHz": 0.16}}}, "ground_state": {"method": "r²SCAN+rVV10", "program": "dft", "energy_above_hull_meV_per_atom": 549, "magnetic_order": "none"}, "notes_on_the_results": {"notes": ["By Löwdin's projections, N1's p orbital along the axis of Vzz holds 1.05 electrons, and the two across it 1.48 each on average; N5's p orbital along the axis of Vzz holds 1.05 electrons, and the two across it 1.48 each on average; N8's p orbital along the axis of Vzz holds 1.05 electrons, and the two across it 1.48 each on average. These counts move charge from anions to cations, so they compare only between sites with like neighbours, and to about 0.03 electron. In our tests such counts followed large changes of a gradient, but not always those of about 10%.", "The remaining notes are on the crystal's structure and ground state.", "Its volume ends 8% smaller than in the measured structure from which it began. The calculation leaves out thermal and zero-point expansion."]}, "run_times": {"this_property": ["r²SCAN+rVV10 single point with electric field gradients (32 atoms, 120 k-points): 16 s on 16 vCPUs (AMD EPYC).", "r²SCAN+rVV10 single point (32 atoms, 120 k-points): 25 s on 16 vCPUs (AMD EPYC).", "Together these used 11 vCPU-minutes."]}}